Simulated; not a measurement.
{"material": "TiN(001) on TiO₂-ended SrTiO₃(001) (cubic perovskite structure)", "family": "metal films on oxides and halides", "design": {"metal": "TiN(001)", "substrate": "SrTiO3(001):TiO2"}, "interface": "TiN(001) on TiO₂-ended SrTiO₃(001) (cubic perovskite structure)", "metal_structure": "rock salt", "model": "A clean film on a clean face, at 0 K. It is strained to a common cell with at least six of its atoms to a layer, and never to a smaller one or a multiple of that, even where the two lattices match, so it usually meets the face at many different sites. The work of adhesion is the work to part them, or twice the metal's surface energy if that is less. The contact angle follows from it by the Young–Dupré equation.", "method": "r²SCAN+rVV10 with PAW at 450 eV, in the DFT code. The learned potential PET-MAD searched for the face's reconstruction and the film's placing, and DFT relaxed the lowest that it found, with the ceramic's lower half held and the film's outer layers rigid. There is no dipole correction. Each material's crystal and surface energy, and an insulator's band edges, were calculated once beforehand, and aren't among this design's timed runs.", "check_against_measurements": {"summary": "The work of adhesion was compared with published wetting, mostly read at second hand (Harding 1970, Ogino 1973, Li 1992, Gladkikh 2015, and others). Nearly all is of liquid drops, whose works were divided by 0.78, the median ratio of the liquids' measured tensions to the calculated surface energies. On 46 pairs, changes were 0.73 J/m² off, against 0.84 for predicting none, but changes of substrate alone were no better than predicting none, and Fe, Co and Ni on silica came out about 1 J/m² too low. So the least change is supported only for a change of metal. A single contact angle, fitted to all pairs, does better, at 0.60. Pairs that reacted in the laboratory were left out, though some are allowed here, such as Ti on MgO. The angle was not scored, and the height and the barrier are unchecked. Three pairs that were found later, on Y₂O₃ and BaTiO₃, were missed by 0.4 to 0.6 J/m², and leave those figures nearly as they are. Only 16 of the listed crystals were compared, so the rest are unchecked, as are films of Sb, Bi and compounds.", "properties": {"work of adhesion": {"bar": "missed, with an error in a change of 0.73 J/m² where at most 0.45 was allowed, and 73% of signs right where 80% were needed", "least_change_taken_as_resolved": "0.8 J/m²"}}, "failed": {"a work of adhesion's change between two substrates": "an error in a change of 0.68 J/m², against a bar of 0.45 and 0.60 for predicting no change"}}, "warnings": ["A barrier below about 1 eV may be no barrier at all, since r²SCAN's Fermi level stops near its own conduction edge, which lies up to 0.8 eV below HSE06's.", "There is no Hubbard U, and no spin unless the metal is a magnet, so electrons that pass to the oxide's cations are poorly described.", "The film is perfectly ordered, and none of its elements is let gather at a face. Its contact angle is only formal."], "caution": "Some of these results are doubtful; see the notes after them.", "work_of_adhesion_J_per_m2": 1.59, "work_to_part_J_per_m2": 1.59, "work_to_part_before_sides_relax_J_per_m2": 3.17, "work_to_part_by_PET_MAD_J_per_m2": 1.11, "given_back_as_sides_relax_J_per_m2": {"film": 0.39, "ceramic": 1.19}, "contact_angle_degrees": 96, "metal_surface_energy_J_per_m2": 1.78, "ceramic_surface_energy_mean_of_both_faces_J_per_m2": 1.43, "first_layer_above_highest_ceramic_atom_angstrom": 1.91, "first_layer_to_nearest_ceramic_atom": {"N–Sr": {"least_angstrom": 4.05, "mean_angstrom": 4.68, "film_atoms": 8, "film_atoms_near_the_least": 1, "near_means_within_angstrom": 0.35}, "N–O": {"least_angstrom": 2.62, "mean_angstrom": 2.77, "film_atoms": 8, "film_atoms_near_the_least": 8, "near_means_within_angstrom": 0.35}, "N–Ti": {"least_angstrom": 2.06, "mean_angstrom": 2.78, "film_atoms": 8, "film_atoms_near_the_least": 1, "near_means_within_angstrom": 0.35}, "Ti–Sr": {"least_angstrom": 4.37, "mean_angstrom": 4.51, "film_atoms": 8, "film_atoms_near_the_least": 8, "near_means_within_angstrom": 0.35}, "Ti–O": {"least_angstrom": 1.98, "mean_angstrom": 2.08, "film_atoms": 8, "film_atoms_near_the_least": 8, "near_means_within_angstrom": 0.35}, "Ti–Ti": {"least_angstrom": 2.82, "mean_angstrom": 2.94, "film_atoms": 8, "film_atoms_near_the_least": 8, "near_means_within_angstrom": 0.35}}, "in_the_top_angstrom_of_a_cell_of_the_bare_face": "2 O and 1 Ti", "area_angstrom2": 75.9, "film_principal_strains": [0.0312, 0.0312], "angle_as_laid_between_film_shortest_in_plane_bond_and_face_shortest_repeat_degrees": 26.6, "k_mesh": [3, 3, 1], "electron_barrier_with_HSE06_edges_eV": -0.03, "ceramic_HSE06_gap_on_its_mesh_eV": 3.36, "barrier_range_over_the_middle_atoms_eV": 0.5, "barrier_definition": "The bulk's HSE06 conduction edge, lined up on the electrostatic potential at the slab's middle atoms, less the slab's r²SCAN+rVV10 Fermi level. The range is the span of those atoms' line-ups. That span is between single sites of a thin, relaxed slab, and isn't the mean's error. In 173 test designs the innermost atoms alone moved the mean by at most about 0.25 eV.", "bulk_HSE06_and_r2SCAN_edges_seconds_on_16_CPUs": 19, "structure_relaxed_by_PET_MAD": {"cell_angstrom": [[3.897, 7.794, 0.0], [-7.794, 3.897, 0.0], [0.0, 0.0, 29.432]], "elements": ["Sr", "Sr", "Sr", "Sr", "Sr", "O", "O", "O", "O", "O", "Ti", "Ti", "Ti", "Ti", "Ti", "O", "O", "O", "O", "O", "O", "O", "O", "O", "O", "Sr", "Sr", "Sr", "Sr", "Sr", "O", "O", "O", "O", "O", "Ti", "Ti", "Ti", "Ti", "Ti", "O", "O", "O", "O", "O", "O", "O", "O", "O", "O", "Sr", "Sr", "Sr", "Sr", "Sr", "O", "O", "O", "O", "O", "Ti", "Ti", "Ti", "Ti", "Ti", "O", "O", "O", "O", "O", "O", "O", "O", "O", "O", "Ti", "Ti", "Ti", "Ti", "Ti", "Ti", "Ti", "Ti", "N", "N", "N", "N", "N", "N", "N", "N", "Ti", "Ti", "Ti", "Ti", "Ti", "Ti", "Ti", "Ti", "N", "N", "N", "N", "N", "N", "N", "N", "Ti", "Ti", "Ti", "Ti", "Ti", "Ti", "Ti", "Ti", "N", "N", "N", "N", "N", "N", "N", "N", "Ti", "Ti", "Ti", "Ti", "Ti", "Ti", "Ti", "Ti", "N", "N", "N", "N", "N", "N", "N", "N"], "positions_angstrom": [[-3.896, 3.898, 5.688], [-3.896, 7.795, 5.688], [-7.793, 3.898, 5.688], [0.001, 3.898, 5.688], [0.001, 7.795, 5.688], [-1.949, 5.846, 5.5], [-1.949, 9.743, 5.5], [-5.846, 5.846, 5.5], [1.948, 5.846, 5.5], [-1.949, 1.948, 5.5], [-1.947, 5.846, 7.4], [-1.947, 9.743, 7.4], [-5.844, 5.846, 7.4], [1.95, 5.846, 7.4], [-1.947, 1.949, 7.4], [-3.897, 5.846, 7.446], [-3.897, 9.743, 7.446], [0.0, 1.949, 7.446], [0.0, 5.846, 7.446], [-3.897, 1.949, 7.446], [-1.947, 3.897, 7.447], [-1.947, 7.794, 7.447], [-5.844, 3.897, 7.447], [-5.844, 7.794, 7.447], [1.95, 7.794, 7.447], [-3.897, 3.897, 9.417], [-3.897, 7.794, 9.417], [0.0, 0.0, 9.417], [0.0, 3.897, 9.417], [0.0, 7.794, 9.417], [-1.949, 5.846, 9.417], [-1.949, 9.743, 9.417], [-5.846, 5.846, 9.417], [1.948, 5.846, 9.417], [-1.949, 1.948, 9.417], [-2.014, 5.858, 11.311], [-1.969, 9.702, 11.317], [-5.829, 5.872, 11.319], [1.963, 5.828, 11.308], [-1.919, 1.95, 11.288], [-3.926, 5.804, 11.285], [-3.864, 9.736, 11.399], [0.009, 1.939, 11.358], [0.005, 5.839, 11.478], [-3.878, 1.951, 11.337], [-1.917, 3.896, 11.361], [-1.924, 7.758, 11.316], [-5.854, 3.886, 11.496], [1.956, 3.927, 11.367], [1.965, 7.807, 11.332], [-3.848, 3.761, 13.119], [-3.994, 7.926, 13.76], [-3.91, 11.735, 13.225], [-0.075, 3.867, 13.22], [0.062, 7.813, 13.05], [-2.389, 5.75, 13.427], [-1.752, 9.377, 13.43], [-5.947, 6.143, 13.416], [2.166, 6.069, 13.406], [-1.891, 1.99, 13.46], [-2.095, 5.719, 15.249], [-1.538, 9.564, 15.285], [-5.886, 5.44, 15.132], [1.465, 6.166, 15.127], [-1.864, 2.09, 15.485], [-4.15, 6.0, 15.557], [-3.196, 9.881, 15.745], [0.035, 1.492, 15.559], [-0.173, 5.902, 14.588], [-3.704, 2.711, 15.552], [-1.304, 3.96, 15.557], [-1.829, 7.544, 15.59], [-5.723, 3.816, 14.607], [2.147, 4.629, 15.713], [1.379, 8.03, 15.565], [0.055, 10.958, 17.608], [1.198, 7.947, 17.657], [-3.698, 12.959, 17.66], [-2.926, 10.047, 17.701], [-1.783, 7.238, 17.677], [3.103, 11.994, 17.626], [-5.665, 8.874, 17.686], [-0.665, 13.923, 17.678], [2.088, 9.968, 17.584], [-4.756, 10.964, 17.693], [-1.789, 12.007, 17.548], [-0.888, 9.112, 17.593], [0.21, 6.086, 17.553], [-2.744, 14.827, 17.678], [-3.73, 8.05, 17.748], [1.228, 12.997, 17.581], [1.169, 12.931, 19.705], [2.093, 10.001, 19.692], [-2.771, 14.846, 19.741], [-1.776, 11.977, 19.702], [-0.815, 9.053, 19.719], [0.157, 6.11, 19.703], [-4.731, 10.994, 19.758], [-3.728, 8.032, 19.781], [0.162, 10.99, 19.685], [1.126, 8.058, 19.714], [-3.743, 12.927, 19.718], [-2.778, 10.02, 19.747], [-1.771, 7.1, 19.731], [3.089, 11.946, 19.692], [-5.687, 9.008, 19.743], [-0.787, 13.895, 19.727], [0.164, 10.98, 21.82], [1.138, 8.057, 21.82], [-3.734, 12.929, 21.82], [-2.759, 10.006, 21.82], [-1.785, 7.083, 21.82], [3.086, 11.954, 21.82], [-5.682, 9.032, 21.82], [-0.811, 13.903, 21.82], [2.112, 10.006, 21.82], [-4.708, 10.98, 21.82], [-1.785, 11.954, 21.82], [-0.811, 9.032, 21.82], [0.164, 6.109, 21.82], [-2.759, 14.877, 21.82], [-3.734, 8.057, 21.82], [1.138, 12.929, 21.82], [1.138, 12.929, 23.932], [2.112, 10.006, 23.932], [-2.759, 14.877, 23.932], [-1.785, 11.954, 23.932], [-0.811, 9.032, 23.932], [0.164, 6.109, 23.932], [-4.708, 10.98, 23.932], [-3.734, 8.057, 23.932], [0.164, 10.98, 23.932], [1.138, 8.057, 23.932], [-3.734, 12.929, 23.932], [-2.759, 10.006, 23.932], [-1.785, 7.083, 23.932], [3.086, 11.954, 23.932], [-5.682, 9.032, 23.932], [-0.811, 13.903, 23.932]]}, "structure_relaxed_by_DFT": {"cell_angstrom": [[3.897, 7.794, 0.0], [-7.794, 3.897, 0.0], [0.0, 0.0, 29.432]], "elements": ["Sr", "Sr", "Sr", "Sr", "Sr", "O", "O", "O", "O", "O", "Ti", "Ti", "Ti", "Ti", "Ti", "O", "O", "O", "O", "O", "O", "O", "O", "O", "O", "Sr", "Sr", "Sr", "Sr", "Sr", "O", "O", "O", "O", "O", "Ti", "Ti", "Ti", "Ti", "Ti", "O", "O", "O", "O", "O", "O", "O", "O", "O", "O", "Sr", "Sr", "Sr", "Sr", "Sr", "O", "O", "O", "O", "O", "Ti", "Ti", "Ti", "Ti", "Ti", "O", "O", "O", "O", "O", "O", "O", "O", "O", "O", "Ti", "Ti", "Ti", "Ti", "Ti", "Ti", "Ti", "Ti", "N", "N", "N", "N", "N", "N", "N", "N", "Ti", "Ti", "Ti", "Ti", "Ti", "Ti", "Ti", "Ti", "N", "N", "N", "N", "N", "N", "N", "N", "Ti", "Ti", "Ti", "Ti", "Ti", "Ti", "Ti", "Ti", "N", "N", "N", "N", "N", "N", "N", "N", "Ti", "Ti", "Ti", "Ti", "Ti", "Ti", "Ti", "Ti", "N", "N", "N", "N", "N", "N", "N", "N"], "positions_angstrom": [[-3.896, 3.898, 5.688], [-3.896, 7.795, 5.688], [-7.793, 3.898, 5.688], [0.001, 3.898, 5.688], [0.001, 7.795, 5.688], [-1.949, 5.846, 5.5], [-1.949, 9.743, 5.5], [-5.846, 5.846, 5.5], [1.948, 5.846, 5.5], [-1.949, 1.948, 5.5], [-1.947, 5.846, 7.4], [-1.947, 9.743, 7.4], [-5.844, 5.846, 7.4], [1.95, 5.846, 7.4], [-1.947, 1.949, 7.4], [-3.897, 5.846, 7.446], [-3.897, 9.743, 7.446], [0.0, 1.949, 7.446], [0.0, 5.846, 7.446], [-3.897, 1.949, 7.446], [-1.947, 3.897, 7.447], [-1.947, 7.794, 7.447], [-5.844, 3.897, 7.447], [-5.844, 7.794, 7.447], [1.95, 7.794, 7.447], [-3.897, 3.897, 9.417], [-3.897, 7.794, 9.417], [0.0, 0.0, 9.417], [0.0, 3.897, 9.417], [0.0, 7.794, 9.417], [-1.949, 5.846, 9.417], [-1.949, 9.743, 9.417], [-5.846, 5.846, 9.417], [1.948, 5.846, 9.417], [-1.949, 1.948, 9.417], [-2.007, 5.855, 11.319], [-1.965, 9.705, 11.318], [-5.831, 5.869, 11.318], [1.965, 5.829, 11.307], [-1.919, 1.947, 11.309], [-3.927, 5.81, 11.286], [-3.87, 9.736, 11.391], [0.011, 1.935, 11.349], [0.002, 5.839, 11.488], [-3.882, 1.955, 11.33], [-1.917, 3.898, 11.349], [-1.93, 7.762, 11.314], [-5.856, 3.89, 11.5], [1.952, 3.926, 11.359], [1.957, 7.801, 11.329], [-3.844, 3.769, 13.112], [-3.989, 7.909, 13.672], [-3.916, 11.728, 13.224], [-0.079, 3.87, 13.216], [0.055, 7.814, 13.052], [-2.368, 5.753, 13.404], [-1.763, 9.399, 13.391], [-5.937, 6.153, 13.394], [2.17, 6.048, 13.391], [-1.897, 1.987, 13.426], [-2.098, 5.729, 15.241], [-1.575, 9.576, 15.239], [-5.878, 5.463, 15.104], [1.491, 6.137, 15.111], [-1.865, 2.087, 15.481], [-4.123, 5.995, 15.514], [-3.254, 9.891, 15.684], [0.049, 1.522, 15.519], [-0.16, 5.908, 14.594], [-3.715, 2.672, 15.503], [-1.324, 3.959, 15.503], [-1.826, 7.586, 15.515], [-5.728, 3.827, 14.592], [2.129, 4.56, 15.669], [1.426, 8.004, 15.526], [-0.02, 10.892, 17.538], [1.26, 7.872, 17.582], [-3.629, 13.001, 17.582], [-2.968, 10.038, 17.642], [-1.802, 7.285, 17.611], [3.072, 12.055, 17.554], [-5.66, 8.816, 17.624], [-0.635, 13.907, 17.614], [2.077, 9.952, 17.541], [-4.754, 10.947, 17.663], [-1.786, 11.991, 17.524], [-0.924, 9.118, 17.556], [0.21, 6.072, 17.525], [-2.754, 14.819, 17.66], [-3.728, 8.042, 17.711], [1.242, 13.008, 17.544], [1.184, 12.91, 19.643], [2.084, 9.998, 19.604], [-2.799, 14.845, 19.701], [-1.768, 11.972, 19.655], [-0.807, 9.051, 19.66], [0.159, 6.108, 19.648], [-4.732, 10.999, 19.717], [-3.728, 8.029, 19.741], [0.158, 10.986, 19.617], [1.126, 8.048, 19.639], [-3.738, 12.926, 19.644], [-2.779, 10.016, 19.682], [-1.773, 7.088, 19.662], [3.086, 11.944, 19.623], [-5.692, 8.998, 19.68], [-0.792, 13.888, 19.66], [0.161, 10.974, 21.749], [1.135, 8.051, 21.749], [-3.736, 12.922, 21.749], [-2.762, 10.0, 21.749], [-1.788, 7.077, 21.749], [3.084, 11.948, 21.749], [-5.685, 9.025, 21.749], [-0.814, 13.897, 21.749], [2.109, 10.0, 21.749], [-4.71, 10.974, 21.749], [-1.788, 11.948, 21.749], [-0.814, 9.025, 21.749], [0.161, 6.103, 21.749], [-2.762, 14.871, 21.749], [-3.736, 8.051, 21.749], [1.135, 12.922, 21.749], [1.135, 12.922, 23.862], [2.109, 10.0, 23.862], [-2.762, 14.871, 23.862], [-1.788, 11.948, 23.862], [-0.814, 9.025, 23.862], [0.161, 6.103, 23.862], [-4.71, 10.974, 23.862], [-3.736, 8.051, 23.862], [0.161, 10.974, 23.862], [1.135, 8.051, 23.862], [-3.736, 12.922, 23.862], [-2.762, 10.0, 23.862], [-1.788, 7.077, 23.862], [3.084, 11.948, 23.862], [-5.685, 9.025, 23.862], [-0.814, 13.897, 23.862]]}, "notes_on_the_results": {"known_limit": "The work to part is the strained film's, while the metal's surface energy is the unstrained one. The contact angle, the cap on the work of adhesion and any interface energy therefore mix the two, and may be biased where the strain changes the film's area by over 5%, as it does in this cell. The size of that bias wasn't calculated. The size of a negative barrier is unsure. Such a value says only that this method finds no barrier, with r²SCAN+rVV10's Fermi level above even HSE06's bulk conduction edge. Electrons can then enter the ceramic and bend its bands over 1 to 3 nm, so the value depends on the depth at which it's read, which here is the middle of a thin slab. On TiO₂ and titanates, and less so on NaTaO₃ and WO₃, a negative value may come more from the line-up than from bending, as it depends on which atoms place the edge. Which atoms place the edge correctly wasn't established.", "warnings": ["The ceramic's top, from which the height is taken, is at its highest O, and 0.44 Å above the bare face's. Of the atoms in its outer 1 Å, 8 of 10 O have risen by 0.26 to 0.44 Å, 1 of 5 Ti has risen by 0.33 Å and 2 of 10 O have sunk by 0.64 Å. The rest have kept their heights within 0.1 Å."]}, "run_times": ["search of a film's placings with PET-MAD (139 atoms): 194 s on 16 vCPUs (AMD EPYC).", "r²SCAN+rVV10 relaxation of a slab, 5 runs (64 to 139 atoms): 59 to 698 s each on 16 vCPUs (AMD EPYC, Intel Xeon).", "r²SCAN+rVV10 levels of a slab (139 atoms): 72 s on 16 vCPUs (Intel Xeon)."]}